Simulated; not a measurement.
{"formula": "RhAsO4", "space_group": "I4_1md", "property": "infrared spectrum", "method": {"name": "r²SCAN, from the harmonic vibrations at Γ and the Born charges", "program": "dft", "known_error": "In our tests of r²SCAN on 200 measured infrared and Raman lines of 41 crystals, half of the frequencies were within 1.6% and nine in ten within 7%, soft ones worst, but no intensity was compared with a measurement."}, "notes": ["By symmetry, the optical modes are 6B1 + 2B2, seen in Raman spectra alone; 5A1 + 9E, seen in both Raman and infrared spectra; and 2A2, seen in neither.", "Only a few kinds of bond are examined in naming a mode's motion, so it may also stretch others.", "The lines are at their harmonic, transverse frequencies. Stability away from Γ wasn't calculated. Intensities are areas, averaged over directions and for a mole of the formula as it's written. A relative one has the largest as 100, and is null where symmetry forbids the line. Brackets give the direction of the field that is absorbed. Only the main shares of the kinetic energy are given."], "caution": "Some of these results are doubtful; see the notes after them.", "structure": {"cell": {"a": 6.349, "c": 5.949}, "sites": [["Rh", "4a", 0, 0, 0], ["As", "4a", 0, 0, 0.4879], ["O", "8b", 0, 0.1876, 0.2619], ["O", "8b", 0, 0.1899, 0.7242]], "relaxed_in": "r²SCAN", "starting_structure": "a calculated one from the Materials Project"}, "values": {"infrared_active_lines": 14, "strongest_line_cm-1": null}, "ground_state": {"method": "r²SCAN", "program": "dft", "energy_above_hull_meV_per_atom": 0, "magnetic_order": "none"}, "notes_on_the_results": {"notes": ["In r²SCAN the gap is only 0.25 eV, under the 0.3 eV that we ask of an infrared spectrum. So the spectrum's numbers are only as calculated, and none but the number of lines counts as a value.", "The second strongest line, at 715 cm⁻¹, is 86% as strong as the strongest, so a small error could make them change places.", "The Born charges, as means over directions and each element's atoms, are 1.74 for Rh, 5.19 for As and −1.73 for O. A line's dipole needn't follow from the mean Born charges, since their principal values run from 0.94 to 2.36 for Rh, from 3.76 to 6.61 for As and from −2.97 to −0.75 for O.", "The lowest vibration at Γ, at 18 cm⁻¹, is too near zero to tell whether the crystal would distort.", "In this method a strain lowers the structure's energy, so it is mechanically unstable, and these values are for it undistorted.", "The remaining notes are on the crystal's structure and ground state.", "In r²SCAN, a gap as narrow as this crystal's is often half the real one, or less."]}, "run_times": {"this_property": ["r²SCAN DFPT Γ-point phonons, permittivity and Born charges with their ground state (12 atoms, 7×7×7 k-mesh, further k-points of its own for the field's response): 62 s on 16 vCPUs (AMD EPYC)."]}}